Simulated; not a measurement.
{"guest": "Ga", "face": "CoSi₂(111)", "about": "Ga in place of Co, from the face inwards. That bears on whether it gathers at the face of a growing film of CoSi2, or is buried in it. The face was cut from the crystal with a = 5.35 Å, with Si outermost. ", "method": "Plane-wave PAW DFT in VASP 6.6.1, with its usual datasets at 450 eV. rev-vdW-DF2 made the structures, from the proposals of the learned potential PET-MAD. RPBE, BEEF-vdW and r²SCAN+rVV10 are single points on those, with all lengths scaled to each one's own lattice. The face is an ideal one, in a small cell with no other defect, and energies are electronic unless they say otherwise. The slab is Co16Si32, 10.7 Å thick with its lowest 12 atoms held, in a cell of 0.50 nm² by 24.3 Å. Its k-mesh is 3×3 for structures and 5×5 for energies, which are extrapolated from a Gaussian smearing of 0.2 eV, and have a dipole correction. The slab's runs have no spin, and each state was tested for a magnet from one start in rev-vdW-DF2. Against rev-vdW-DF2's, lengths are +0.7% in RPBE, +0.2% in BEEF-vdW, -0.7% in r²SCAN+rVV10. The guest is counted from GaH3 less 3/2 H2, in the gas, and the atom that it replaces from ferromagnetic solid Co, which needn't be in equilibrium with this compound.", "search": "One Co atom was replaced in each of 2 of its planes. At each site, PET-MAD relaxed 32 starts up to 1.5 Å off the site, and DFT the lowest one or two that stayed within 2.4 Å of it and left the other atoms on theirs. Any structure in which whole planes of the film had slid was set aside, even if lower, since these values are for the unfaulted film. The guest may be lower between the atoms, on top of the face, or where a neighbour has filled the site, none of which is sought here, and nor is any barrier.", "known_errors": ["Our check against measurements, mostly quoted ones, had only lone atoms in pure metals, with no halogen and only two on a lattice site. It added the interstitials' zero-point energies. For the deepest H's energy against the enthalpy of solution in the bulk, in 14 cases (H), rev-vdW-DF2 was off by a mean 0.11 eV (24% of their mean size), and by 21% in the changes between them, which met our mark. The first figure is 42% in RPBE, 52% in BEEF-vdW and 23% in r²SCAN+rVV10. For the face's state against the deepest, beside the enthalpy of segregation, in 15 cases (C, S, Si and H), rev-vdW-DF2 was off by a mean 0.29 eV (23% of their mean size), and by 56% in the changes between them, which missed our mark. The first figure is 25% in RPBE, 25% in BEEF-vdW and 30% in r²SCAN+rVV10. Those on a lattice site were off by 0.70 eV (50%) and 0.75 eV (79%), against measurements that we had marked beforehand as weak.", "In random samples, the differences between a case's states and tops moved by a mean 0.01 eV (1% of their mean size) and at most 0.10 eV, in 174 cases, with two more k-points each way in rev-vdW-DF2. Lone atoms' formation energies then moved by a mean 0.01 eV (1% of their mean size) and at most 0.14 eV, in 171 cases. The Bader charges' grid wasn't tested.", "Our DFT code, a second code with its own datasets, differed on the energies between states and tops by a mean 0.02 eV (1% of their mean size) and at most 0.14 eV, in 122 cases, and in r²SCAN+rVV10 by a mean 0.02 eV (1% of their mean size) and at most 0.15 eV, in 122 cases. It didn't repeat the formation energies.", "On lattice sites, a larger slab moved those differences in rev-vdW-DF2 by a mean 0.11 eV (13% of their mean size) and at most 0.53 eV, in 18 cases, and the formation energies by a mean 0.09 eV (5% of their mean size) and at most 0.59 eV, in 20 cases.", "Between the atoms, a larger slab moved those differences in rev-vdW-DF2 by a mean 0.08 eV (4% of their mean size) and at most 0.37 eV, in 9 cases, and the formation energies by a mean 0.05 eV (4% of their mean size) and at most 0.20 eV, in 9 cases.", "With three times the starts, on the same potential, 1 of 119 states and 1 of 15 tops were new or over 0.05 eV lower."], "sites": [{"site_under_the_outermost_atoms_Å": 0.7, "the_guest_lies": "beside or over the vacancy, rather than in it", "formation_energy_eV": {"rev-vdW-DF2": -0.5, "RPBE": -0.16, "BEEF-vdW": -0.36, "r²SCAN+rVV10": -0.72, "range": "0.56 eV, 129% of their mean size", "signs": "agree"}, "energy_over_that_at_3.8_Å_eV": {"rev-vdW-DF2": -1.31, "RPBE": -1.28, "BEEF-vdW": -1.35, "r²SCAN+rVV10": -1.27, "range": "0.08 eV, 6% of their mean size", "signs": "agree"}, "in_rev-vdW-DF2": {"move_off_the_site_Å": 1.1, "height_over_the_clean_face's_outermost_atoms_Å": 0.41, "nearest_neighbours_Å": {"Si": [2.42, 2.42, 2.42, 2.84, 2.84, 2.84]}, "bader_charge_e": 0.05, "largest_move_of_a_film_atom_Å": 0.26, "it_and_its_neighbours_Å": "Ga 0.00 0.00 0.41; Si -2.08 -1.20 0.13; Si 2.08 -1.20 0.13; Si 0.00 2.40 0.13; Si -1.88 1.09 -1.41; Si 0.00 -2.18 -1.41; Si 1.88 1.09 -1.42"}}, {"site_under_the_outermost_atoms_Å": 3.8, "the_guest_lies": "in the site", "formation_energy_eV": {"rev-vdW-DF2": 0.81, "RPBE": 1.13, "BEEF-vdW": 0.99, "r²SCAN+rVV10": 0.55, "range": "0.58 eV, 67% of their mean size", "signs": "agree"}, "in_rev-vdW-DF2": {"move_off_the_site_Å": 0.14, "height_over_the_clean_face's_outermost_atoms_Å": -3.64, "nearest_neighbours_Å": {"Si": [2.49, 2.49, 2.49, 2.5, 2.5, 2.5, 2.52, 2.54]}, "bader_charge_e": -0.41, "largest_move_of_a_film_atom_Å": 0.36, "it_and_its_neighbours_Å": "Ga 0.00 0.00 -3.64; Si -2.04 -1.18 -2.82; Si 0.00 2.35 -2.82; Si 2.04 -1.18 -2.82; Si 2.01 1.16 -4.56; Si 0.00 -2.33 -4.56; Si -2.01 1.16 -4.56; Si 0.00 0.00 -6.16; Si 0.00 0.00 -1.10"}}], "run_times": ["rev-vdW-DF2 single points on a crystal at several volumes in VASP, 2 runs (2 to 3 atoms): 390 to 432 s each on 16 vCPUs (AMD EPYC).", "RPBE single points on a crystal at several volumes in VASP, 2 runs (2 to 3 atoms): 37 to 76 s each on 16 vCPUs (AMD EPYC).", "BEEF-vdW single points on a crystal at several volumes in VASP, 2 runs (2 to 3 atoms): 399 to 445 s each on 16 vCPUs (AMD EPYC).", "r²SCAN+rVV10 single points on a crystal at several volumes in VASP, 2 runs (2 to 3 atoms): 148 to 214 s each on 16 vCPUs (AMD EPYC).", "a search with the learned potential PET-MAD, 3 runs (48 atoms): 49 to 67 s each on 16 vCPUs (AMD EPYC).", "rev-vdW-DF2 relaxation of a slab in VASP, with the learned potential PET-MAD choosing the steps, 4 runs (48 atoms): 300 to 478 s each on 16 vCPUs (AMD EPYC).", "rev-vdW-DF2 single point on a slab in VASP, with Bader's charges by critic2, 3 runs (48 atoms): 454 to 617 s each on 16 vCPUs (AMD EPYC, Intel Xeon).", "RPBE, BEEF-vdW and r²SCAN+rVV10 single points on a slab in VASP, 3 runs (48 atoms): 1,351 to 2,639 s each on 16 vCPUs (AMD EPYC).", "rev-vdW-DF2 test for spin in VASP, 3 runs (48 atoms): 543 to 821 s each on 16 vCPUs (AMD EPYC, Intel Xeon).", "rev-vdW-DF2 relaxation of a molecule, and its single points in four functionals, in VASP, 2 runs (2 to 4 atoms): 132 to 321 s each on 16 vCPUs (AMD EPYC)."]}